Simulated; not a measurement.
{"formula": "Ba8RhPt2Sn", "space_group": "Cmmm", "property": "electric field gradients and quadrupole couplings", "method": {"name": "r²SCAN", "program": "our DFT code", "known_error": "In our tests on 74 crystals, 83 quadrupole couplings of various elements lay typically 10% from the measured ones, and within 25% four times in five, though small ones can be far off."}, "notes": ["The gradients are for atoms at rest. Vzz is the tensor's principal value of largest size. A coupling is the size of eQVzz/h, for the isotope's tabulated quadrupole moment Q (Stone, IAEA, INDC(NDS)-0833, 2021). A site's number counts its element's sites in the structure's order. The gradients are calculated with harder PAW data than usual, which can change the gradients at elements other than Pt by about a tenth.", "Spin–orbit coupling is left out, which can move the gradients at and beside Pt and Sn. In our tests it moved some heavy elements' by next to nothing, and Bi's in Bi₂Se₃ by over half.", "The gradient at Pt is what is left of large parts that cancel. In our repeats of gradients over 0.3 × 10²¹ V/m² that passed our other checks, our DFT code's and VASP's sizes differed by over a quarter at 3 of 36 sites of Pd and 12 of 55 of Pt.", "At Ba1, Ba2, Ba3, Rh and Sn, a coarser mesh of k-points may change the gradient by up to a quarter, or by 0.04 × 10²¹ V/m² where it is small."], "caution": "Some of these results are doubtful; see the notes after them.", "structure": {"cell": {"a": 10.496, "b": 10.851, "c": 9.76}, "sites": [["Ba", "4i", 0, 0.2978, 0], ["Ba", "4j", 0, 0.3174, 0.5], ["Ba", "8o", 0.1998, 0, 0.2218], ["Rh", "2a", 0, 0, 0], ["Pt", "4l", 0, 0.5, 0.2446], ["Sn", "2d", 0, 0, 0.5]], "relaxed_in": "r²SCAN", "starting_structure": "a calculated one from the Alexandria database"}, "values": {"sites": {"Ba1": {"Vzz_1e21_V_per_m2": 6.25, "asymmetry": 0.54, "isotope": "137Ba", "quadrupole_coupling_size_MHz": 35.7, "highest_NQR_line_MHz": 18.7}, "Ba2": {"Vzz_1e21_V_per_m2": 11.5, "asymmetry": 0.37, "isotope": "137Ba", "quadrupole_coupling_size_MHz": 65.6, "highest_NQR_line_MHz": 33.5}, "Ba3": {"Vzz_1e21_V_per_m2": 6.22, "asymmetry": 0.84, "isotope": "137Ba", "quadrupole_coupling_size_MHz": 35.5, "highest_NQR_line_MHz": 19.7}, "Rh": {"Vzz_1e21_V_per_m2": -3.19, "asymmetry": 0.68}, "Sn": {"Vzz_1e21_V_per_m2": 14.6, "asymmetry": 0.98}}}, "ground_state": {"method": "r²SCAN", "program": "our DFT code", "energy_above_hull_meV_per_atom": 91, "magnetic_order": "none"}, "notes_on_the_results": {"notes": ["By Löwdin's projections, Pt's d orbitals hold 9.23 electrons, and dxy + dx²−y² − (dxz + dyz)/2 − dz² is −0.02, with z along the axis of Vzz. These counts move charge from anions to cations, so they compare only between sites with like neighbours, and to about 0.03 electron. A positive imbalance makes Vzz more positive, but uneven p orbitals, which aren't counted, often outweigh it.", "Where the asymmetry is near 1, Vzz's sign and axis say little.", "The remaining notes are on the crystal's structure and ground state.", "The crystal's relaxation began in space group P2/m with 12 atoms in the primitive cell, and ended within 0.03 Å of the higher symmetry of space group Cmmm.", "No moments are counted, by the atomic spheres and the net moment, but the run that gives the ground state's energy is spin-polarised, which the real crystal may not be. Its spin density's absolute value adds up to 0.08 μB per atom. Other results here may be for a state without spin."]}, "run_times": {"this_property": ["Our DFT code, r²SCAN single point with electric field gradients, 2 runs (12 atoms, 800 eV cutoff): 51 s (168 k-points) and 2.1 min (360 k-points) on 16 vCPUs (AMD EPYC).", "Our DFT code, r²SCAN single point (12 atoms, 168 k-points): 32 s on 16 vCPUs (AMD EPYC).", "Together these used 55 vCPU-minutes."]}}